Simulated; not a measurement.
{"subject": "Diffusion of one O adatom on monolayer MoSe₂", "series": ["Adatoms on monolayer MoSe₂, in which the adatom changes", "O adatoms on free-standing monolayers, in which the monolayer changes"], "substrate": "The cell has Mo₁₆Se₃₂ and one adatom, in 13.22 × 13.22 Å at 60°, and is 18.8 Å high. The sheet is free-standing, with no atom held, and its unstrained r²SCAN+rVV10 lattice constant is 3.304 Å. The clean slab was relaxed in each semilocal method, also from one random shake, which found nothing lower by over 0.02 eV.", "method": {"r²SCAN+rVV10": "Plane-wave PAW in the DFT code, with a cutoff of 570 eV (the middle of a smooth one), 2 × 2 k-points centred on Γ, Gaussian smearing of 0.01 eV extrapolated to zero, and a dipole correction. Spin is collinear, with a free moment. Each site and saddle is converged to 0.03 eV/Å on DFT's own forces, and each saddle's DFT curvature along its path is negative or nearly zero, unless a doubt says otherwise. Forces had an SCF tolerance of 1e-6 eV an atom, which is looser than the default. Each energy had the default, and the program's search for lower electronic states.", "rev-vdW-DF2": "Converged in the same way at its own lattice constant (-0.0%), with a cutoff of 510 eV. r²SCAN+rVV10's points didn't give its barriers, so it had a search of its own, from those paths.", "PBEsol": "Converged in the same way at its own lattice constant (-1.1%), with a cutoff of 510 eV. r²SCAN+rVV10's points didn't give its barriers, so it had a search of its own, from those paths.", "HSE06+D3(BJ)": "Single points on r²SCAN+rVV10's structures, at 510 eV, with the search for lower electronic states. D3 has its published weights, under which its coefficients can jump along a path, so the barriers are HSE06's without it. Only each route's highest saddle was repeated.", "search": "The learned potential PET-MAD-S v1.6.0, corrected to this case's 56 r²SCAN+rVV10 points, proposed the structures. From 7 unlike places it found 4 sites and traced 5 paths between sites. Exchange with the surface's atoms isn't covered. Every energy here is DFT's, but which sites a saddle joins, and the stability of each point in other directions, rest on that corrected potential.", "left_out": "The energies have no zero-point or thermal part, and no spin–orbit coupling. The cell is neutral, and the surface has no defects but those named."}, "known_errors": ["Against 87 measured barriers on flat faces, mostly of metals, r²SCAN+rVV10's median error is 26% (0.08 eV), more often too high than too low, which misses our mark of 20%. Between cases that share an adatom or a substrate and differ by over 0.1 eV, it has the right order in 169 of 186 pairs, with a mean error of 47% of the mean difference. The measurements have errors too, and those of different laboratories sometimes differ severalfold. Only 9 of them aren't on metals (Ge(001), Si(001), TiO2(110), graphene), and there the median error is 31% (0.09 eV), or 26% in PBEsol.", "Against 26 measured adsorption energies of metal atoms, nearly all on metals, r²SCAN+rVV10's median error is 26% (0.53 eV; always guessing the measured median gives 15%), and it binds too strongly in 21. That misses our mark of 10%.", "A harder search from other starts, begun on another potential, was made for 10 random cases of this sort. It changed 1 of 8 barriers by over 0.03 eV (+0.03 eV), and 1 more had a value in only one of the searches. Rearranged structures are only met by chance, and it met one over 0.1 eV below the usual search's lowest in none of those cases. In one its lowest site was 0.4 eV (15%) higher.", "In 5 random cases on sheets, a wider cell changed barriers by a mean of 0.01 eV (2% of their mean size) and at most 0.02 eV, and adsorption energies by a mean of 0.03 eV (1% of their mean size) and at most 0.08 eV. In 1 case the larger cell gave no barrier."], "meanings": "An adsorption energy is from the clean slab and the free atom, and is negative where the atom binds. A barrier for hopping is the highest saddle on the lowest route that was found from the adatom's lowest site to a copy of it, less that site's energy. A structure counts as rearranged, and not as a site, if an atom of the slab has left its place, or if the adatom lies over 2 Å below where it would touch the slab from above (by covalent radii).", "energies_eV": {"barrier for hopping, in the easiest direction": {"rev-vdW-DF2": 1.795, "PBEsol": 1.783}, "adsorption energy": {"r²SCAN+rVV10": -2.737, "rev-vdW-DF2": -3.125, "PBEsol": -3.201, "HSE06+D3(BJ)": -2.28}}, "not_found": ["r²SCAN+rVV10 has no barrier for hopping in the easiest direction, as it didn't converge on a saddle at the top of the path."], "agreement_between_methods": ["The barrier for hopping spans 0.012 eV among these 2 methods, or 1% of their mean size.", "The adsorption energy spans 0.921 eV among these 4 methods, or 32% of their mean size.", "They agree on the sign of each energy that more than one of them gives."], "rates_per_second": {"about": "At 25, 100, 250 and 400 °C, for crossing one copy of that saddle from the site that its barrier counts from, by transition-state theory with no tunnelling or recrossing. The prefactors haven't been checked against measurements, and an error of 0.1 eV in a barrier changes a rate 49-fold at 25 °C and 5.6-fold at 400 °C.", "hopping, in the easiest direction": {"prefactor": "6.2e12, 7.8e12, 1.1e13, 1.4e13 (assumed to be kT/h, so these rates may be tenfold off or more)", "rev-vdW-DF2": "2.8e-18, 4.4e-12, 5.6e-5, 5.1e-1", "PBEsol": "4.5e-18, 6.4e-12, 7.3e-5, 6.3e-1", "fastest_over_slowest": "1.6, 1.5, 1.3, 1.2"}}, "sites_and_saddles_in_r²SCAN+rVV10": {"lowest site": {"place": "a hexagon's centre", "nearest_neighbours_A": "3 Mo at 1.98", "height_over_the_clean_slab's_outermost_atom_A": -1.66, "most_displaced_atom_of_the_slab": "Se, by 0.14 Å", "adatom's_Bader_charge_e": -1.13, "adatom's_Hirshfeld_moment_muB": 0.0, "highest_filled_and_lowest_empty_level_at_the_sampled_k_points_from_the_vacuum_eV": {"r²SCAN+rVV10": [-5.5, -4.08], "HSE06+D3(BJ)": [-5.84, -3.82]}, "atoms_around_the_adatom_A": "O 0.00 0.00 0.00; Mo -1.71 0.99 0.00; Mo 1.71 0.99 0.00; Mo 0.00 -1.98 0.00; Se 0.00 2.04 -1.70; Se -1.76 -1.02 -1.70; Se 1.76 -1.02 -1.70; Se 0.00 2.03 1.71; Se 1.76 -1.02 1.71; Se -1.76 -1.02 1.71; Mo 3.36 -1.94 0.00; Mo 0.00 3.87 0.00; Mo -3.36 -1.94 0.00; Se 3.32 1.91 -1.68; Se -3.32 1.91 -1.68; Se 0.00 -3.83 -1.68; Se 3.32 1.91 1.69; Se 0.00 -3.83 1.69; Se -3.32 1.91 1.69"}, "other site 1": {"energy_over_the_lowest_site_eV": 0.225, "place": "the site above Se", "nearest_neighbours_A": "1 Se at 1.64", "height_over_the_clean_slab's_outermost_atom_A": 1.51, "most_displaced_atom_of_the_slab": "Se, by 0.14 Å", "adatom's_Bader_charge_e": -0.94, "adatom's_Hirshfeld_moment_muB": 0.0, "highest_filled_and_lowest_empty_level_at_the_sampled_k_points_from_the_vacuum_eV": {"r²SCAN+rVV10": [-6.0, -4.26]}, "atoms_around_the_adatom_A": "O 0.00 0.00 0.00; Se 0.00 0.00 -1.64; Se -1.65 -2.86 -1.50; Se -3.30 0.00 -1.50; Se -1.65 2.86 -1.50; Se 3.31 0.00 -1.50; Se 1.65 -2.86 -1.50; Se 1.65 2.86 -1.50; Mo -1.70 -0.98 -3.18; Mo 0.00 1.96 -3.18; Mo 1.70 -0.98 -3.18"}, "other site 2": {"energy_over_the_lowest_site_eV": 1.084, "nearest_neighbours_A": "1 Se at 1.81, 2 Mo at 2.11", "height_over_the_clean_slab's_outermost_atom_A": -0.28, "most_displaced_atom_of_the_slab": "Se, by 0.96 Å, with its neighbours 1 O at 1.81, 1 Mo at 2.58 Å", "adatom's_Bader_charge_e": -1.1, "adatom's_Hirshfeld_moment_muB": 0.0, "highest_filled_and_lowest_empty_level_at_the_sampled_k_points_from_the_vacuum_eV": {"r²SCAN+rVV10": [-5.25, -4.0]}, "atoms_around_the_adatom_A": "O 0.00 0.00 0.00; Se -1.35 -0.78 0.92; Mo -0.62 1.51 -1.34; Mo 1.00 -1.29 -1.34; Se 1.02 2.52 0.27; Se 2.69 -0.38 0.27; Se -0.78 -0.45 -2.89; Mo -2.50 -1.45 -1.29; Mo 2.62 1.51 -1.42; Se -2.33 2.41 0.29; Se 0.93 -3.22 0.29; Se 0.93 2.44 -3.06; Se 2.58 -0.41 -3.06"}}, "in_the_other_searches": {"rev-vdW-DF2": {"lowest site": {"place": "a hexagon's centre", "nearest_neighbours_A": "3 Mo at 1.98", "size_of_the_adatom's_moment_muB": 0.0}, "saddle of the easiest hop": {"place": "0.6 Å from a hexagon's centre", "nearest_neighbours_A": "1 Mo at 1.95, 1 Mo at 2.03", "size_of_the_adatom's_moment_muB": 0.0}}, "PBEsol": {"lowest site": {"place": "a hexagon's centre", "nearest_neighbours_A": "3 Mo at 1.97", "size_of_the_adatom's_moment_muB": 0.0}, "saddle of the easiest hop": {"place": "0.6 Å from a hexagon's centre", "nearest_neighbours_A": "1 Mo at 1.94, 1 Mo at 2.01", "size_of_the_adatom's_moment_muB": 0.0}}}, "clean_surface": {"band_edges_on_a_Γ_centred_3x3_mesh_from_the_vacuum_eV": {"r²SCAN+rVV10": [-5.58, -4.01], "HSE06+D3(BJ)": [-5.72, -3.81]}, "the_same_at_the_k_points_of_the_adatom's_runs,_which_can_miss_the_edges": {"r²SCAN+rVV10": [-5.69, -3.86], "HSE06+D3(BJ)": [-5.86, -3.64]}}, "free_atom": {"moment_muB": {"r²SCAN+rVV10": 2.0, "rev-vdW-DF2": 2.0, "PBEsol": 2.0, "HSE06+D3(BJ)": 2.0}}, "run_times": ["r²SCAN+rVV10 scan of a sheet's lattice constant in the DFT code (3 atoms): 17 s on 8 vCPUs (AMD EPYC).", "r²SCAN+rVV10 relaxation of a clean slab (48 atoms): 177 s on 16 vCPUs (AMD EPYC).", "search for sites and paths on the learned potential PET-MAD-S v1.6.0 (49 atoms): 118 s on 8 vCPUs (Intel Xeon).", "r²SCAN+rVV10 single points that steer the search in the DFT code, 8 runs (49 atoms): 137 to 377 s each on 16 vCPUs (AMD EPYC, AMD EPYC 9755, Intel Xeon).", "search for sites and paths on the learned potential PET-MAD-S v1.6.0, corrected to the DFT points so far, 16 runs (49 atoms): 143 to 504 s each on 8 vCPUs (AMD EPYC, Intel Xeon).", "r²SCAN+rVV10 points that settle a minimum, and its search for lower states, in the DFT code, 3 runs (49 atoms): 326 to 452 s each on 16 vCPUs (AMD EPYC).", "r²SCAN+rVV10 points that settle a saddle, and its search for lower states, in the DFT code, 4 runs (49 atoms): 1,043 to 7,326 s each on 16 vCPUs (Intel Xeon).", "r²SCAN+rVV10 single point of a clean slab, with the search for lower states, in the DFT code (48 atoms): 445 s on 16 vCPUs (Intel Xeon 6975P-C).", "r²SCAN+rVV10 states of a free atom in the DFT code (1 atoms): 51 s on 8 vCPUs (AMD EPYC).", "r²SCAN+rVV10 single point of a clean slab, for its band edges, in the DFT code (48 atoms): 9 s on one H200.", "rev-vdW-DF2 scan of a sheet's lattice constant in the DFT code (3 atoms): 22 s on 8 vCPUs (AMD EPYC).", "rev-vdW-DF2 relaxation of a clean slab, 2 runs (48 atoms): 13 to 74 s each on 16 vCPUs (AMD EPYC).", "rev-vdW-DF2 single point of a clean slab, with the search for lower states, in the DFT code (48 atoms): 53 s on 16 vCPUs (AMD EPYC).", "rev-vdW-DF2 states of a free atom in the DFT code (1 atoms): 38 s on 8 vCPUs (AMD EPYC).", "rev-vdW-DF2 points that settle a minimum, and its search for lower states, in the DFT code, 2 runs (49 atoms): 257 to 408 s each on 16 vCPUs (AMD EPYC, Intel Xeon).", "rev-vdW-DF2 single points that steer the search in the DFT code, 6 runs (49 atoms): 133 to 263 s each on 16 vCPUs (AMD EPYC, AMD EPYC 9755, Intel Xeon, Intel Xeon 6975P-C).", "rev-vdW-DF2 points that settle a saddle, and its search for lower states, in the DFT code, 3 runs (49 atoms): 287 to 730 s each on 16 vCPUs (AMD EPYC, Intel Xeon, Intel Xeon 6975P-C).", "PBEsol scan of a sheet's lattice constant in the DFT code (3 atoms): 14 s on 8 vCPUs (AMD EPYC).", "PBEsol relaxation of a clean slab, 2 runs (48 atoms): 9 to 67 s each on 16 vCPUs (AMD EPYC).", "PBEsol single point of a clean slab, with the search for lower states, in the DFT code (48 atoms): 95 s on 16 vCPUs (Intel Xeon).", "PBEsol states of a free atom in the DFT code (1 atoms): 16 s on 8 vCPUs (AMD EPYC).", "PBEsol points that settle a minimum, and its search for lower states, in the DFT code, 4 runs (49 atoms): 146 to 411 s each on 16 vCPUs (AMD EPYC, AMD EPYC 9755, Intel Xeon 6975P-C).", "PBEsol single points that steer the search in the DFT code, 7 runs (49 atoms): 63 to 434 s each on 16 vCPUs (AMD EPYC, AMD EPYC 9755, Intel Xeon).", "PBEsol points that settle a saddle, and its search for lower states, in the DFT code, 3 runs (49 atoms): 460 to 618 s each on 16 vCPUs (AMD EPYC 9755, Intel Xeon, Intel Xeon 6975P-C).", "HSE06+D3(BJ) single point of a clean slab, with the search for lower states, in the DFT code (48 atoms): 1,353 s on 32 vCPUs (Intel Xeon).", "HSE06+D3(BJ) states of a free atom in the DFT code (1 atoms): 41 s on 8 vCPUs (AMD EPYC).", "HSE06+D3(BJ) single point of a clean slab, for its band edges, in the DFT code (48 atoms): 15 s on one H200.", "HSE06+D3(BJ) single points, with the search for lower states, in the DFT code (49 atoms): 548 s on 32 vCPUs (AMD EPYC)."]}